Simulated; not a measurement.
{"formula": "Ag2F5", "space_group": "C2/m", "property": "orbital make-up of the electronic states", "method": {"name": "r²SCAN, with Löwdin's projections of the states", "program": "our DFT code", "known_error": "In our tests on 61 crystals, our DFT code and VASP agreed within 0.05 eV on a centre and 1 point on a share nine times in ten, but another choice of orbitals often changes a share by 10 to 60% of itself, and typically moves a centre by 0.1 eV, or by 0.3 for an early metal's d and 0.7 for a metal's p."}, "notes": ["Our DFT code projects the states on free atoms' orbitals, made orthogonal by Löwdin's method, and our own script averages over energy, so counts and shares are approximate.", "A shell's centre is the mean energy of the middle 80% of its filled states, over all its element's atoms, and its marks are the means around their 10% and 90% points. Its count includes its share of the bonds, so a formally empty shell has one too.", "What a shell has below the lowest energy that is counted, as in the 2s bands of N, O and F, is left out, so its count can be short.", "Energies are from the valence-band top, and states are counted down to −12 eV. A shell may have gaps between its marks, so its centre is a mean and needn't be a level. Weight in a distant band can pull a mark far out, and the centre too.", "The shares of the highest filled and the lowest empty state are means over any states that are degenerate with them. Those within 0.3 eV can differ, since a flatter band nearby can outweigh that state.", "The rest of the states lies in shells that aren't named, such as most elements' outer s, or in no orbital, as between the atoms. Most metals' empty p shells aren't projected on, so their neighbours' counts and shares take in part of that weight.", "The remaining notes are on the crystal's structure and ground state.", "r²SCAN can choose the wrong magnetic order, or give one to a crystal that really has none."], "caution": "The crystal's structure or ground state is in some doubt; see the notes after the results.", "structure": {"cell": {"a": 7.89, "b": 12.717, "c": 4.899, "beta": 125.93}, "sites": [["Ag", "2a", 0, 0, 0], ["Ag", "2b", 0, 0.5, 0], ["Ag", "4f", 0.25, 0.25, 0.5], ["F", "4g", 0, 0.1532, 0], ["F", "4h", 0, 0.2863, 0.5], ["F", "4i", 0.2985, 0, 0.2865], ["F", "8j", 0.2166, 0.39, 0.2305]], "relaxed_in": "r²SCAN", "starting_structure": "a calculated one from the Alexandria database"}, "values": {"filled_shells": {"Ag 4d": {"electrons_per_atom": 9.1, "centre_eV": -3.04, "lower_mark_eV": -5.8, "upper_mark_eV": -0.9}, "F 2p": {"electrons_per_atom": 5.6, "centre_eV": -3.16, "lower_mark_eV": -5.6, "upper_mark_eV": -1.1}}, "shares_within_0.3_eV_of_the_valence_band_top_percent": {"Ag 4d": 54, "F 2p": 44, "the rest": 3}, "shares_within_0.3_eV_of_the_conduction_band_bottom_percent": {"Ag 4d": 53, "F 2p": 43, "the rest": 4}, "shares_of_the_highest_filled_state_percent": {"Ag 4d": 50, "F 2p": 46, "the rest": 4}, "shares_of_the_lowest_empty_state_percent": {"Ag 4d": 55, "F 2p": 40, "the rest": 5}}, "ground_state": {"method": "r²SCAN", "program": "our DFT code", "energy_above_hull_meV_per_atom": 0, "magnetic_order": "antiferromagnetic"}, "notes_on_the_results": {"notes": ["The remaining notes are on the crystal's structure and ground state.", "The crystal's relaxation began in space group P-1 with 14 atoms in the primitive cell, and ended within 0.03 Å of the higher symmetry of space group C2/m.", "Without a U, the gap in r²SCAN of a compound with moments on an open d shell can be several times too narrow."]}, "run_times": {"this_property": ["Our DFT code, r²SCAN single point with density of states (28 atoms, 100 k-points, 648-point k-mesh for the density of states, spin-polarised): 3.3 min on 16 vCPUs (AMD EPYC)."]}}